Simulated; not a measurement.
{"formula": "La4Pt3Au", "space_group": "Pmm2", "property": "Mössbauer parameters", "of": {"nucleus": "197Au"}, "method": {"name": "r²SCAN", "program": "dft", "known_error": "Those of linear gold(I) were 11 to 38% too small, and those of square-planar gold(III) up to 1.9 mm/s off, most of all where the measured one is near zero."}, "notes": ["Spin–orbit coupling is left out, which can move the gradients at and beside Pt and Au. In our tests it moved some heavy elements' by next to nothing, and Bi's in Bi₂Se₃ by over half.", "The line was fitted to shifts from −1.47 to +2.45 mm/s, so one outside that range may be further off."], "values": {"sites": {"Au": {"isomer_shift_mm_per_s": null, "quadrupole_splitting_mm_per_s": 2.0, "Vzz_1e21_V_per_m2": 18.8, "asymmetry": 0.01, "Vzz_axis": "along a"}}}, "structure": {"cell": {"a": 4.001, "b": 4.636, "c": 11.161}, "sites": [["La", "1a", 0, 0, 0], ["La", "1b", 0, 0.5, 0.2784], ["La", "1c", 0.5, 0, 0.5002], ["La", "1d", 0.5, 0.5, 0.7625], ["Pt", "1a", 0, 0, 0.7288], ["Pt", "1b", 0, 0.5, 0.5441], ["Pt", "1c", 0.5, 0, 0.2264], ["Au", "1d", 0.5, 0.5, 0.0483]], "relaxed_in": "r²SCAN", "starting_structure": "a calculated one from the Alexandria database"}, "ground_state": {"method": "r²SCAN", "program": "dft", "energy_above_hull_meV_per_atom": 5, "magnetic_order": "none"}, "notes_on_the_results": {"notes": ["The parameters are for atoms at rest. Velocities are for the γ ray of 77.3 keV. The splitting has the sign of eQVzz, for the ground level's tabulated quadrupole moment Q of +547 mb (Stone, IAEA, INDC(NDS)-0833, 2021).", "At Au the isomer shift comes out as +7.60 mm/s.", "By Löwdin's projections in the DFT code, Au's d orbitals hold 9.56 electrons, and dxy + dx²−y² − (dxz + dyz)/2 − dz² is −0.01, with z along the axis of Vzz. These counts move charge from anions to cations, so they compare only between sites with like neighbours, and to about 0.03 electron. A positive imbalance makes Vzz more positive, but uneven p orbitals, which aren't counted, often outweigh it.", "The isomer shift is against a source in Pt, from the density at the nucleus by a straight line that is fitted to the measured shifts of 12 sites. It misses those by nearly a fifth of their range, so the shift isn't given as a value."]}, "run_times": {"this_property": ["r²SCAN single point with electric field gradients (8 atoms, 1,800 k-points): 52 s on 16 vCPUs (Intel Xeon).", "r²SCAN single point with electric field gradients on a coarser k-mesh as a check (8 atoms, 880 k-points): 2.5 min on 4 vCPUs (Intel Xeon).", "r²SCAN single point (8 atoms, 432 k-points): 57 s on 4 vCPUs (AMD EPYC).", "Together these used 28 vCPU-minutes."]}}